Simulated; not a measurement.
{"material": "amorphous Si₆₄B₃₆ oxynitride with 56% N", "family": "silicate glasses and oxynitrides", "design": {"base": "Si", "second": "B", "second_percent": 36, "third": null, "third_percent": 0, "fourth": null, "fourth_percent": 0, "nitrogen": 56}, "nominal_atomic_percent": {"B": 14.86, "N": 32.88, "O": 25.83, "Si": 26.43}, "method": "One cell of this glass, which learned potentials quenched from the melt and DFT then relaxed. One cell's values scatter about the glass's. Springs kept the hot anions from pairing. So fast a quench leaves more disorder than a real glass has, and the composition may really crystallise or unmix. VASP then calculated the cells in r²SCAN+rVV10 at one k-point, without spin. A cell counts as relaxed if no force is over 0.15 eV/Å. A learned potential proposes how the ions follow a strain or a field, and directions in which it slides are pinned. That can leave one cell's modulus a fifth too high. The moduli are Voigt's averages, an upper bound. Neighbours are counted within 1.32 times the cation's usual distance to its three nearest anions, and their means are over the cations. The mean bond length averages each kind of bond's median. The formation energy is from the elements' crystals and molecules, whose runs had their own cutoff and k-meshes, with no correction. The electrons' responses are plain r²SCAN's. The spectrum is of independent electrons on a finer mesh, with the empty bands raised by HSE06's shift. Tauc's line is fitted where α is 30,000 to 200,000 per cm, and no gap is given where it ends well below the cells' lowest transitions. The index is at 633 nm, from ε∞ in a finite field, with that spectrum's dispersion.", "check_against_measurements": {"summary": "Against measurements on dense films and bulk glasses of oxides and oxynitrides, this method's mean error, and its root-mean-square error in a change, were: density 1% low and 5% (45 cases); Young's modulus 18% low and 21% (29 cases); index 1% high and 3% (34 cases); dielectric constant κ 3% low and 37% (76 cases); Tauc gap 13% low and 23% (31 cases, and 1 with no value). Over amorphous materials of all sorts, they were 1% high and 2% for 50 bond lengths, and 1% high and 13% for 53 coordination numbers. No formation energy or thermal conductivity was compared.", "properties": {"density": {"bar": "met", "least_change_taken_as_resolved": "12%"}, "Young's modulus": {"bar": "missed, with an error in a change of 21% (23% among films), against a bar of 11% and 64% for predicting no change", "least_change_taken_as_resolved": "26%"}, "refractive index": {"bar": "missed, with an error in a change of 4.1% among films, against a bar of 3.5% and 19% for predicting no change", "least_change_taken_as_resolved": "7%"}, "dielectric constant κ": {"bar": "missed, with an error in a change of 37% (45% among films), against a bar of 15% and 90% for predicting no change", "least_change_taken_as_resolved": "57%"}, "Tauc gap": {"bar": "missed, with an error in a change of 23%, against a bar of 9% and 39% for predicting no change", "least_change_taken_as_resolved": "26%"}, "mean bond length": {"bar": "missed, with an error in a change of 2.7% among films, against a bar of 2% and 22% for predicting no change", "least_change_taken_as_resolved": "4%"}, "mean coordination number": {"bar": "missed, with an error in a change of 13% (15% among films), against a bar of 10% and 69% for predicting no change", "least_change_taken_as_resolved": "17%"}}}, "caution": "Some of these results are doubtful; see the notes after them.", "atoms_in_the_cell": {"B": 14, "N": 32, "O": 25, "Si": 26}, "density_g_per_cm3": 2.132, "youngs_modulus_gpa": 101.712, "mean_coordination": 3.525, "mean_bond_length_angstrom": 1.615, "formation_energy_ev_per_atom": -1.661, "static_dielectric_constant": 4.646, "refractive_index": 1.661, "tauc_gap_ev": 4.235, "bulk_modulus_gpa": 60.148, "shear_modulus_gpa": 41.748, "electronic_dielectric_constant": 2.698, "hse06_gap_between_levels_at_gamma_ev": 4.042, "failures": [], "structure_from_the_learned_potential": {"cubic_cell_side_angstrom": 11.05, "positions_angstrom": {"B": [[5.505, 8.085, 0.229], [4.557, 10.881, 6.527], [9.646, 2.198, 2.081], [6.266, 6.396, 8.124], [0.792, 2.27, 6.464], [2.835, 0.856, 2.947], [6.493, 1.797, 9.479], [2.01, 3.006, 2.276], [5.577, 8.673, 7.171], [2.564, 10.972, 5.049], [2.426, 9.649, 3.455], [4.839, 1.316, 0.124], [6.271, 7.254, 2.326], [6.474, 10.747, 8.236]], "N": [[6.171, 0.943, 10.671], [3.04, 10.484, 2.442], [6.73, 1.128, 8.216], [2.918, 6.677, 1.558], [3.046, 1.094, 4.345], [2.572, 6.498, 9.87], [6.778, 4.079, 1.309], [9.599, 10.713, 5.383], [4.808, 1.232, 6.304], [5.998, 7.218, 3.551], [10.958, 8.686, 6.216], [3.359, 10.205, 5.994], [2.926, 8.364, 3.895], [6.302, 3.221, 9.62], [10.497, 2.178, 6.381], [7.99, 8.168, 5.314], [5.068, 5.589, 8.4], [6.326, 3.494, 6.827], [6.394, 7.808, 7.988], [7.67, 1.464, 5.486], [0.543, 7.291, 0.024], [4.998, 8.112, 5.965], [4.173, 3.783, 5.175], [5.543, 10.118, 7.332], [7.171, 9.954, 9.254], [4.448, 4.959, 11.007], [6.567, 7.477, 1.011], [1.436, 10.301, 4.348], [2.096, 2.353, 6.538], [6.165, 1.723, 2.983], [1.873, 3.997, 1.2], [10.418, 2.773, 1.224]], "O": [[7.369, 5.563, 8.29], [2.279, 7.485, 6.413], [10.509, 5.349, 1.549], [9.307, 7.66, 1.581], [4.592, 2.553, 0.497], [9.01, 8.204, 7.818], [2.707, 9.041, 0.181], [6.257, 5.873, 5.816], [6.66, 4.148, 4.064], [5.285, 9.515, 0.478], [9.995, 9.119, 3.702], [7.485, 10.452, 3.664], [1.936, 3.414, 3.596], [10.326, 6.404, 6.153], [2.362, 1.722, 2.014], [3.794, 0.434, 0.058], [0.674, 7.36, 2.75], [8.942, 1.581, 3.003], [0.29, 4.718, 10.193], [2.492, 5.852, 4.179], [4.07, 4.476, 2.586], [4.831, 7.551, 10.291], [8.305, 7.731, 10.163], [0.525, 6.693, 8.257], [7.862, 9.788, 0.75]], "Si": [[6.736, 10.425, 10.817], [9.416, 7.786, 6.304], [2.24, 7.491, 0.195], [2.244, 7.039, 3.105], [4.204, 6.062, 9.767], [3.625, 10.139, 0.88], [10.988, 9.747, 4.907], [6.403, 1.812, 6.651], [6.426, 3.321, 2.691], [0.868, 6.178, 9.733], [3.17, 4.405, 3.967], [6.28, 4.3, 8.315], [0.678, 7.247, 6.73], [3.291, 5.001, 1.215], [0.207, 4.143, 0.722], [5.821, 4.349, 5.432], [5.681, 3.763, 0.138], [3.492, 2.198, 5.634], [6.347, 7.364, 5.15], [10.764, 6.929, 1.486], [8.13, 8.16, 0.651], [3.358, 8.46, 5.593], [9.324, 1.218, 5.868], [7.446, 1.062, 3.745], [7.777, 8.413, 8.795], [8.594, 9.581, 4.446]]}}, "structure_relaxed_by_dft": {"cubic_cell_side_angstrom": 11.044, "positions_angstrom": {"B": [[5.488, 8.071, 0.23], [4.559, 10.876, 6.531], [9.649, 2.203, 2.088], [6.268, 6.395, 8.102], [0.796, 2.26, 6.462], [2.842, 0.868, 2.942], [6.501, 1.798, 9.474], [2.004, 3.016, 2.272], [5.578, 8.676, 7.163], [2.568, 10.981, 5.062], [2.421, 9.657, 3.45], [4.836, 1.32, 0.124], [6.25, 7.229, 2.327], [6.473, 10.746, 8.234]], "N": [[6.166, 0.939, 10.661], [3.041, 10.485, 2.442], [6.75, 1.129, 8.21], [2.938, 6.689, 1.559], [3.069, 1.092, 4.338], [2.564, 6.483, 9.878], [6.802, 4.058, 1.307], [9.6, 10.71, 5.384], [4.811, 1.234, 6.303], [5.944, 7.192, 3.548], [10.94, 8.661, 6.193], [3.348, 10.21, 6.011], [2.912, 8.377, 3.904], [6.304, 3.221, 9.614], [10.496, 2.188, 6.379], [7.988, 8.159, 5.289], [5.075, 5.585, 8.392], [6.325, 3.494, 6.821], [6.391, 7.804, 7.969], [7.666, 1.463, 5.478], [0.537, 7.278, 0.033], [4.993, 8.122, 5.953], [4.174, 3.786, 5.179], [5.545, 10.117, 7.333], [7.172, 9.947, 9.249], [4.463, 4.968, 11.004], [6.547, 7.458, 1.013], [1.435, 10.313, 4.36], [2.103, 2.337, 6.542], [6.148, 1.718, 2.978], [1.872, 4.015, 1.205], [10.438, 2.741, 1.213]], "O": [[7.378, 5.56, 8.278], [2.275, 7.484, 6.424], [10.49, 5.337, 1.557], [9.293, 7.65, 1.586], [4.593, 2.563, 0.497], [8.999, 8.198, 7.802], [2.69, 9.041, 0.182], [6.268, 5.878, 5.818], [6.657, 4.137, 4.064], [5.271, 9.507, 0.485], [9.996, 9.132, 3.685], [7.481, 10.447, 3.656], [1.934, 3.419, 3.598], [10.327, 6.378, 6.158], [2.371, 1.734, 2.009], [3.789, 0.436, 0.052], [0.684, 7.355, 2.745], [8.927, 1.596, 3.006], [0.273, 4.711, 10.19], [2.508, 5.858, 4.181], [4.075, 4.476, 2.588], [4.829, 7.552, 10.267], [8.29, 7.715, 10.16], [0.526, 6.698, 8.261], [7.854, 9.77, 0.751]], "Si": [[6.733, 10.417, 10.812], [9.403, 7.756, 6.291], [2.234, 7.489, 0.2], [2.257, 7.044, 3.107], [4.2, 6.059, 9.752], [3.611, 10.141, 0.88], [10.989, 9.743, 4.905], [6.405, 1.811, 6.651], [6.414, 3.317, 2.688], [0.858, 6.172, 9.736], [3.172, 4.406, 3.969], [6.287, 4.298, 8.309], [0.672, 7.242, 6.733], [3.3, 5.007, 1.214], [0.204, 4.139, 0.725], [5.825, 4.358, 5.432], [5.692, 3.766, 0.136], [3.498, 2.197, 5.626], [6.338, 7.366, 5.134], [10.752, 6.919, 1.496], [8.109, 8.137, 0.657], [3.347, 8.47, 5.6], [9.325, 1.222, 5.86], [7.432, 1.062, 3.738], [7.772, 8.403, 8.79], [8.595, 9.581, 4.437]]}}, "notes_on_the_results": {"known_limit": "Over the 6 cells of amorphous Si₆₄B₃₆ oxynitride with 56% N, 14 of the 89 B atoms have only two neighbours. The learned potential's fast quench often leaves such atoms, so boron's coordination here, and the properties that depend on it, needn't be a real glass's."}, "run_times": ["melt and quench on the learned potential PET-MAD-S 1.6 (with VASP's single points, to correct its pressure), 6 runs (97 to 104 atoms): 4,883 to 8,718 s each on 4 vCPUs (AMD EPYC).", "r²SCAN+rVV10 relaxation in VASP, 6 runs (97 to 104 atoms): 247 to 741 s each on 16 vCPUs (AMD EPYC, Intel Xeon).", "r²SCAN response to a field in VASP, 4 runs (97 to 104 atoms): 384 to 1,427 s each on 16 vCPUs (AMD EPYC, Intel Xeon).", "r²SCAN response to a field in VASP (again, by damped steps, as the Born charges had missed their sum rule) (97 atoms): 2,060 s on 16 vCPUs (AMD EPYC).", "r²SCAN+rVV10 force constants in VASP, 4 runs (97 to 104 atoms): 430 to 726 s each on 16 vCPUs (AMD EPYC, Intel Xeon).", "r²SCAN+rVV10 elastic constants in VASP, 6 runs (97 to 104 atoms): 655 to 1,036 s each on 16 vCPUs (AMD EPYC, Intel Xeon).", "HSE06 levels in VASP, 4 runs (97 to 104 atoms): 109 to 193 s each on 16 vCPUs (AMD EPYC).", "r²SCAN optical spectrum in VASP, 4 runs (97 to 104 atoms): 377 to 784 s each on 16 vCPUs (AMD EPYC, Intel Xeon)."]}